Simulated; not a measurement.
{"formula": "ZnHfO3", "space_group": "R-3c", "property": "phonon spectrum", "method": {"name": "harmonic phonons by finite displacements in r²SCAN", "program": "Our DFT code for the forces and phonopy 4.13 for the interpolation, with our own scripts for the force constants and sums", "known_error": "In our tests of r²SCAN, 11 of 136 crystals with a measured structure had an imaginary mode, and in 7 crystals whose lowest mode was at 20i to 73i cm⁻¹, VASP's lay within 9 cm⁻¹ of it."}, "notes": ["The force constants are from frozen waves at 4 distinct wavevectors, on a superlattice that is at least 10 Å across.", "The LO–TO splitting is from Born charges and ε∞ found by perturbation theory in our DFT code with r²SCAN.", "The zone's boundary is listed only where a wave doubles the cell.", "The dispersion's lines are in the reciprocal axes of the conventional cell, and run from Γ up to the wave that doubles the primitive cell. A point with * is interpolated, which is least sure for the lowest branches, and can make a real mode imaginary. At ζ = 0 the longitudinal modes have their shift for that direction.", "A negative frequency is an imaginary one.", "Wavevectors q are in the reciprocal axes of the conventional cell.", "The values leave out spin–orbit coupling.", "The remaining notes are on the crystal's structure and ground state.", "The gap in r²SCAN is typically 20 to 30% too narrow, by our tests."], "caution": "Some of these results are doubtful; see the notes after them.", "values": {"has_imaginary_modes": true, "most_imaginary_frequency_cm-1": -42, "most_imaginary_at": "Γ", "highest_frequency_cm-1": 752, "optical_frequencies_at_gamma_cm-1": [-42, 28, 135, 135, 151, 151, 161, 161, 172, 208, 228, 228, 268, 268, 370, 415, 415, 461, 544, 544, 546, 548, 554, 554, 571, 571, 752], "frequencies_at_zone_boundary_cm-1": {"q = (0, 1/2, 1)": [-40, 50, 72, 85, 91, 92, 118, 167, 175, 178, 201, 222, 231, 234, 254, 280, 288, 316, 452, 468, 474, 514, 515, 520, 522, 566, 583, 585, 710, 735], "q = (1/2, 0, 1/2)": [-13, -13, 89, 89, 105, 105, 146, 146, 170, 170, 200, 200, 234, 234, 257, 257, 311, 311, 472, 472, 514, 514, 517, 517, 547, 547, 586, 586, 721, 721], "q = (0, 0, 3/2)": [53, 53, 95, 95, 95, 95, 159, 159, 195, 195, 195, 195, 232, 232, 232, 232, 336, 336, 490, 490, 490, 490, 545, 545, 563, 563, 563, 563, 719, 719]}, "dispersion_cm-1": {"(ζ, 0, 0)": {"ζ = 0": [-42, 0, 0, 0, 28, 135, 135, 151, 161, 161, 172, 190, 208, 228, 242, 268, 268, 370, 415, 461, 544, 544, 546, 548, 552, 554, 571, 571, 692, 752], "ζ = 3/4*": [30, 44, 78, 86, 98, 115, 134, 165, 167, 179, 191, 222, 231, 235, 255, 262, 288, 337, 460, 464, 503, 503, 531, 542, 545, 561, 572, 583, 710, 730], "ζ = 3/2": [-40, 50, 72, 85, 91, 92, 118, 167, 175, 178, 201, 222, 231, 234, 254, 280, 288, 316, 452, 468, 474, 514, 515, 520, 522, 566, 583, 585, 710, 735]}, "(ζ, ζ, 0)": {"ζ = 0": [-42, 0, 0, 0, 28, 135, 135, 151, 161, 161, 172, 190, 208, 228, 242, 268, 268, 370, 415, 461, 544, 544, 546, 548, 552, 554, 571, 571, 692, 752], "ζ = 1/3*": [-27, 21, 86, 92, 101, 107, 117, 129, 175, 187, 198, 202, 242, 245, 264, 284, 286, 304, 469, 485, 490, 494, 506, 518, 538, 546, 587, 590, 722, 725], "ζ = 1/2": [-40, 50, 72, 85, 91, 92, 118, 167, 175, 178, 201, 222, 231, 234, 254, 280, 288, 316, 452, 468, 474, 514, 515, 520, 522, 566, 583, 585, 710, 735]}, "(0, 0, ζ)": {"ζ = 0": [0, 0, 0, 28, 77, 135, 135, 151, 151, 161, 161, 208, 228, 228, 268, 268, 310, 370, 415, 415, 544, 544, 546, 548, 554, 554, 571, 571, 680, 752], "ζ = 3/4*": [32, 57, 57, 72, 92, 120, 120, 165, 165, 190, 190, 196, 220, 220, 259, 259, 316, 360, 439, 439, 527, 527, 544, 548, 559, 559, 571, 571, 692, 744], "ζ = 3/2": [53, 53, 95, 95, 95, 95, 159, 159, 195, 195, 195, 195, 232, 232, 232, 232, 336, 336, 490, 490, 490, 490, 545, 545, 563, 563, 563, 563, 719, 719]}}, "density_of_states": {"bin_width_cm-1": 40, "percent_of_modes": [3, 4, 11, 6, 10, 9, 8, 5, 2, 0, 0, 6, 9, 10, 8, 0, 0, 3, 4], "percent_imaginary": 2.6}, "mean_frequency_cm-1": null, "zero_point_energy_meV_per_atom": null, "vibrational_entropy_J_per_K_mol_atoms": null, "isochoric_heat_capacity_J_per_K_mol_atoms": null}, "structure": {"cell": {"a": 5.321, "c": 14.444}, "sites": [["Zn", "6a", 0, 0, 0.25], ["Hf", "6b", 0, 0, 0], ["O", "18e", 0.3599, 0, 0.25]], "relaxed_in": "r²SCAN", "starting_structure": "a calculated one from the Open Quantum Materials Database"}, "ground_state": {"method": "r²SCAN", "program": "our DFT code", "energy_above_hull_meV_per_atom": 79, "magnetic_order": "none"}, "notes_on_the_results": {"notes": ["There are imaginary modes at 3 of the 4 wavevectors that were calculated. The lowest calculated mode is 42i cm⁻¹ at Γ. It has 67% of its kinetic energy on Zn and 27% on O, and moves the atoms mostly along c. Zn moves furthest. So the crystal would distort at 0 K, unless zero-point motion prevents it. Heat can make such a structure stable, which harmonic phonons can't show.", "The optical frequencies at Γ are without the shift of the longitudinal modes, which takes none above the highest.", "The sums over the modes don't count as values, since they need every mode to be real. With every imaginary mode, which is 2.6% of all, taken as a real one of the same size, the sums over the zone give a mean frequency of 325 cm⁻¹, a zero-point energy of 60.4 meV per atom, and at 298 K an entropy of 24.4 and a heat capacity of 19.6 J/(K·mol of atoms). The lowest gap in the spectrum runs from 370 to 415 cm⁻¹."]}, "run_times": {"this_property": ["Our DFT code, r²SCAN single point, 30 runs: from 8 s (10 atoms, 128 k-points) to 39 s (20 atoms, 64 k-points) on 4 vCPUs (AMD EPYC), summing to 15 min.", "Our DFT code, r²SCAN DFPT permittivity and Born charges with their ground state (10 atoms, 108 k-points, further k-points of its own for the field's response): 21 s on 4 vCPUs (Intel Xeon Platinum 8259CL).", "phonopy, phonon spectrum and thermal properties from given force constants (10 atoms): 3 s on 4 vCPUs (AMD EPYC).", "phonopy, phonon density of states from given force constants (10 atoms): 2 s on 4 vCPUs (AMD EPYC).", "phonopy, phonon dispersion from given force constants (10 atoms): 1 s on 4 vCPUs (AMD EPYC).", "Together these used 60 vCPU-minutes."]}}